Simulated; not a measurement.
{"fragment": "H", "formula": "H", "covered_by": "B*, 16 in the cell, or 11.8 a nm²", "face": "Ru(10-15)", "about": "Part of a network of reactions for the thermal atomic layer deposition of Ru on itself. The slab was cut from the crystal at rev-vdW-DF2's lattice (a = 2.711, c = 4.276 Å), and is 7.2 Å thick, with its lowest 50% of atoms held. It has narrow (0001) terraces, between steps of both close-packed sorts. In rev-vdW-DF2's tests of this slab with Cl, CO and an adatom, a finer k-mesh than the energies' moved an energy of adsorption by up to 0.01 eV (0.6%), a wider cell (where the site was the same) by 0.01 eV (0.6%), and more held layers by 0.13 eV (7.0%), where the percentages are of those energies' mean size.", "method": "Plane-wave PAW DFT in our DFT code. rev-vdW-DF2 made the structures and vibrations, from starts that learned potentials proposed, and r²SCAN+rVV10, optB88-vdW and RPBE are single points on those structures. optB88-vdW is close kin to rev-vdW-DF2, so their agreement shows little. RPBE has no dispersion, so it binds large fragments too weakly, to the slab and to each other. A star marks what is adsorbed. Energies are electronic, with no zero-point energy unless they say so. PET-MAD ran with D3 dispersion. The slab is Ru80, with its lowest 40 atoms held, in a cell of 1.35 nm² by 22.5 Å, with a dipole correction. Its k-mesh is 2×2 shifted for structures and 3×3 for energies, which are extrapolated from a Gaussian smearing of 0.2 eV. Each energy had a search for lower electronic states. rev-vdW-DF2's also tested for a magnet, and the other methods have spin only where it found one. In a bond or a structure the slab's atoms are marked (s) and the layer's (l), and z is from the slab's highest atom under the layer alone. Atoms count as bonded within 1.22 times the sum of their covalent radii plus 0.1 Å, and hollows of different stacking aren't told apart. Wavenumbers are with the slab held still, so by the reduced mass the stretch of a bond to one of its atoms is too low, by up to about half where that atom is much the lighter. The layer is held still too, so the stretch of a heavy atom's bond to one of its light atoms can be several times too low. The layer serves as the surface. Its atoms stay near their places in the lowest arrangement found in which all touch the slab, and none of the slab's moves by over about 1.8 Å. Each energy is taken against that layer alone. Whatever the equation names is added to the whole layer. Whether such a layer would form, or last at a process's temperature, isn't tested here.", "the_layer_alone_in_rev-vdW-DF2": {"copies_by_their_bonds": {"B to 5 Ru": 8, "B to 4 Ru": 3, "B to 3 Ru": 3, "B to 6 Ru": 2}, "contacts_of_bonding_length_between_copies": {"B–B": 10}, "copies_under_a_slab_atom": 1, "it_rebuilds_the_face": "It moves atoms of the slab by up to about 1.6 Å."}, "known_errors": ["Against 9 binding energies of H, O and small molecules on Ru, Rh and Ir, derived from measurements, the mean absolute error was 0.33 eV (29% of the mean size) in rev-vdW-DF2, 0.49 (43%) in r²SCAN+rVV10, 0.33 (29%) in optB88-vdW and 0.29 (25%) in RPBE. In rev-vdW-DF2, all of them were too strong. RPBE's error is mostly that of NH₃ and two alkanes, which it binds too weakly or not at all. In rev-vdW-DF2, 7 differences between them of over 0.2 eV (0.61 on average) were 25% off, and 100% had the right sign. So rev-vdW-DF2 missed our pass mark (0.2 eV and 25%, with differences under 50% off and 85% right in sign). Trends between faces are barely tested. No measured case had a halogen, a precursor or a large ligand, or was on Mo or a compound.", "That check is of clean faces. Among spectators only two values were checked, water's binding among O on Ru and CO's barrier to burning among O on Rh (with 0.44 of a layer, against the measured 0.5), and the mean absolute error was 0.18 eV (20% of the mean size) in rev-vdW-DF2, 0.33 (37%) in r²SCAN+rVV10, 0.18 (21%) in optB88-vdW and 0.27 (30%) in RPBE. These are too few for a pass.", "A lower arrangement may exist. A fragment that is no step's reactant has seldom had such a start.", "Of 161 random states and tops on covered faces, a search twice as long from another seed found one lower by over 0.1 eV for 29 (18%), by 1.12 eV at most, and only a higher one for 25. It found one for 1 of the 2 that had none.", "In 14 random cases with no spin in the narrower cells, VASP's r²SCAN+rVV10 gave the saddles' heights over their two ends within 0.008 eV of this program's on average (1.0% of their mean size), and 0.04 eV at worst."], "search": "The learned potential PET-MAD relaxed 32 starts. Another learned potential relaxed the lowest again, with more starts. DFT relaxed 5 of the proposed structures.", "reaction": "0.5 H2(g) → H*", "its_energy_eV": {"covered": {"rev-vdW-DF2": -0.6, "r²SCAN+rVV10": -0.68, "optB88-vdW": -0.54, "RPBE": -0.45, "range": "0.23 eV, 41% of their mean size (0.14 eV without RPBE)", "signs": "agree"}, "clean": {"rev-vdW-DF2": -0.64, "r²SCAN+rVV10": -0.76, "optB88-vdW": -0.61, "RPBE": -0.53}}, "rise_from_the_clean_face_eV": {"rev-vdW-DF2": 0.04, "r²SCAN+rVV10": 0.07, "optB88-vdW": 0.07, "RPBE": 0.08, "range": "0.04 eV, of values near zero (0.03 eV without RPBE)", "signs": "agree"}, "in_rev-vdW-DF2": {"bonded": "H to 3 Ru", "bonded_on_the_clean_face": "H to 2 Ru", "bonds_to_the_slab_Å": {"H1–Ru(s)": [1.83, 1.89, 1.96]}, "bader_charge_e": -0.23, "work_function_eV": {"the_layer_alone": 5.26, "with_it": 5.26}, "wavenumbers_cm-1": "754 877 1132", "structure_Å": "H1 0.00 0.00 0.04; Ru(s) 1.18 0.10 -1.35; Ru(s) -1.08 -1.39 -0.64; Ru(s) -1.25 1.31 -0.70"}, "run_times": ["a search for a fragment's layers with the learned potential PET-MAD (112 atoms): 5,247 s on 16 vCPUs (AMD EPYC).", "anneals by molecular dynamics, and relaxations with a learned potential, and not DFT (96 atoms): 111 s on one shared H100.", "relaxations with a learned potential, and not DFT, 2 runs (96 to 97 atoms): 2 to 4 s each on one shared H100.", "rev-vdW-DF2 relaxation of a slab in our DFT code, 9 runs (96 to 97 atoms): 99 to 537 s each on 16 vCPUs (AMD EPYC, Intel Xeon).", "rev-vdW-DF2 single point on a slab in our DFT code, with a search for lower electronic states, 4 runs (96 to 97 atoms): 38 to 521 s each on 16 vCPUs (AMD EPYC, Intel Xeon).", "a search for a fragment's poses with the learned potential PET-MAD (97 atoms): 130 s on 16 vCPUs (Intel Xeon).", "r²SCAN+rVV10 single point on a slab in our DFT code, with a search for lower electronic states, 2 runs (96 to 97 atoms): 226 to 703 s each on 16 vCPUs (AMD EPYC, Intel Xeon).", "optB88-vdW single point on a slab in our DFT code, with a search for lower electronic states, 2 runs (96 to 97 atoms): 120 to 136 s each on 16 vCPUs (AMD EPYC, Intel Xeon).", "RPBE single point on a slab in our DFT code, with a search for lower electronic states, 2 runs (96 to 97 atoms): 98 to 185 s each on 16 vCPUs (Intel Xeon).", "rev-vdW-DF2 force constants of an adsorbate by finite differences in our DFT code (97 atoms): 277 s on 16 vCPUs (Intel Xeon)."]}